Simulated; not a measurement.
{"formula": "KCd2MnBr8", "space_group": "P-1", "property": "effective masses", "method": {"name": "r²SCAN+U+rVV10 without spin–orbit coupling or phonons, as the bare bands' conductivity masses, averaged over each edge's carriers at 300 K", "program": "The DFT code and BoltzTraP2 26.3.1"}, "notes": ["A carrier's mass is the harmonic mean over directions.", "The distance to the next band is the least at one k-point, among the states within 0.1 eV of the edge.", "A density-of-states mass is that of one band with both spins which would hold as many carriers.", "The moments are held in their order, which a real crystal may have lost at 300 K. Another order, even of nearly the same energy, can halve or double a heavy mass.", "These masses can depend strongly on the U, and with the same U two codes differed by a quarter in one of our tests. Real carriers in such a crystal may hop as small polarons, which are left out.", "Coordinates of k are in the reciprocal axes of the conventional cell.", "The remaining notes are on the crystal's structure and ground state.", "In our tests on five chlorides and bromides, the gap in r²SCAN with a U was up to 1.5 eV too narrow.", "r²SCAN+U+rVV10 can choose the wrong magnetic order, or give one to a crystal that really has none."], "caution": "Some of these results are doubtful; see the notes after them.", "values": {"electron_mass_mₑ": 4.0, "electron_masses_by_direction_mₑ": {"at 18° from [1−11]": 1.6, "at 12° from [110]": 9.0, "at 9° from [1−1−1]": 24}, "electron_density_of_states_mass_mₑ": 4.2, "effective_density_of_conduction_states_at_300_K_per_cm3": 2.1e+20, "conduction_bottom_at": "near k = (0.34, 0.27, 0.01)", "distance_to_the_next_conduction_band_of_its_spin_eV": 2.75, "distance_to_the_conduction_bottom_of_the_other_spin_eV": 2.6, "hole_mass_mₑ": 1.8, "hole_masses_by_direction_mₑ": {"at 23° from [1−1−1]": 0.79, "at 13° from [1−11]": 4.4, "at 6° from [110]": 7.1}, "hole_density_of_states_mass_mₑ": 2.4, "effective_density_of_valence_states_at_300_K_per_cm3": 9.3e+19, "valence_top_at": "near k = (0.13, 0.12, −0.48)", "distance_to_the_next_valence_band_of_its_spin_eV": 0.03, "distance_to_the_valence_top_of_the_other_spin_eV": 0.18}, "structure": {"cell": {"a": 6.593, "b": 6.544, "c": 9.159, "alpha": 81.62, "beta": 87.66, "gamma": 70.92}, "sites": [["K", "1a", 0, 0, 0], ["Cd", "2i", 0.3798, 0.362, 0.283], ["Mn", "1b", 0, 0, 0.5], ["Br", "2i", 0.1854, 0.7201, 0.7122], ["Br", "2i", 0.2401, 0.2169, 0.5373], ["Br", "2i", 0.2797, 0.7823, 0.3017], ["Br", "2i", 0.3173, 0.3002, 0.025]], "relaxed_in": "r²SCAN+U+rVV10 (U = 1.7 eV on Mn)", "starting_structure": "a calculated one from the Alexandria database"}, "ground_state": {"method": "r²SCAN+U+rVV10", "program": "dft", "energy_above_hull_meV_per_atom": 107, "magnetic_order": "ferromagnetic", "kind_of_order_is_decided_in_this_method": false}, "notes_on_the_results": {"notes": ["HSE06 puts the valence top at zone-boundary point k = (0, 0, 0.5), so the holes' masses may differ from these.", "The gap of these bands, 0.27 eV, is well under HSE06's, 0.88, so their edges may be other states than the real ones, or have other shapes.", "The real crystal may be a metal, without these band edges.", "The remaining notes are on the crystal's structure and ground state.", "The magnetic order is undecided, since the lowest states are too close to rank with confidence.", "The gap depends on the order: in r²SCAN+U+rVV10 and on the same k-points, another state, with opposed spins and no net moment, has a gap that is 0.09 eV wider."], "on_the_method": {"known_error": "We have no test on magnets or on bands as narrow as its electrons', whose masses depend strongly on the functional and the U, and whose real carriers often hop as small polarons."}}, "run_times": {"this_property": ["r²SCAN+U+rVV10 single point with band energies, 6 runs (12 atoms, 120 k-points, spin-polarised): from 39 s (bands at 2 k-points) to 94 s (bands at 85 k-points) on 16 vCPUs (Intel Xeon), summing to 6.5 min.", "BoltzTraP2, band interpolation and Boltzmann transport (12 atoms, 8 bands, 604 irreducible k-points): 8 s on 4 vCPUs (Intel Xeon).", "Together these used 1.7 vCPU-hours."]}}